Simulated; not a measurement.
{"formula": "Y5SbSe4", "space_group": "Immm", "property": "optical response and colour of a metal", "method": {"name": "r²SCAN+rVV10", "program": "dft", "known_error": "In our tests on 21 metals, its reflectance near 633 nm missed the measured one by 4 percentage points in the median, but by 19 to 28 in copper, TiN and AuAl₂, and in an earlier test by 38 in VN."}, "notes": ["The spectrum is that of independent particles, without local fields or spin–orbit coupling. The free electrons' damping isn't calculated, but taken as 0.1 eV. The transitions between bands are smeared by 0.1 eV, and their lifetimes, which would smooth peaks and dips, are left out.", "A reflectance is a flat surface's at normal incidence, and the colour is that of its mirror reflection in daylight. They and ε are means over polarisations. The film is free-standing and has that mean ε, and the sunlight is AM1.5G. The sphere is far smaller than the wavelength, and a value for a range is a mean over photon energy. The dip is the lowest clear local minimum from 390 to 750 nm, and its place is only rough.", "The lowest plasmon is taken as the first energy at which ε₁ rises through zero with an ε₂ under 2, or under 5 if that zero is sharp. The strongest peak of energy loss can lie far higher. Over 8 eV ε₁ often grazes zero, so the plasmon can be many eV wide, and another zero could have counted. Its energy hasn't been tested against measurement."], "structure": {"cell": {"a": 4.132, "b": 5.846, "c": 20.55}, "sites": [["Y", "2a", 0, 0, 0], ["Y", "4i", 0, 0, 0.1996], ["Y", "4i", 0, 0, 0.394], ["Sb", "2d", 0.5, 0, 0.5], ["Se", "4j", 0.5, 0, 0.1009], ["Se", "4j", 0.5, 0, 0.2969]], "relaxed_in": "r²SCAN+rVV10", "starting_structure": "a calculated one from the Alexandria database"}, "values": {"unscreened_plasma_energy_of_free_electrons_eV": 5.18, "least_unscreened_plasma_energy_over_polarisations_eV": 4.48, "polarisation_of_plasmon_and_onset": "along b", "lowest_plasmon_eV": 16.78, "interband_onset_eV": null, "reflectance_percent": {"450 nm": 18, "550 nm": 14, "633 nm": 41, "650 nm": 48}, "permittivity_at_633_nm": {"ε1": -1.5, "ε2": 2.3}, "dip_in_reflectance": {"wavelength_nm": 540, "reflectance_percent": 14}, "interband_ε2": {"0.5 eV": 26, "0.75 eV": 7.3, "1 eV": 3.6, "1.25 eV": 2.4, "1.5 eV": 2.0, "2 eV": 1.9, "3 eV": 4.1, "5 eV": 6.8}, "plasmonic_quality_−ε1/ε2_at_633_nm": 0.66, "colour_CIELAB": {"L*": 51, "a*": 26, "b*": 3, "C*": 26}, "sunlight_absorbed_by_an_opaque_piece_percent": 42, "daylight_through_a_10_nm_film_percent": 76, "width_of_hyperbolic_range_eV": 0.0, "absorption_of_a_small_sphere_in_water_um2_per_um3": {"400 to 700 nm": 28, "700 to 1350 nm": 17}, "mean_interband_ε2_from_800_to_2500_nm": 5.9}, "ground_state": {"method": "r²SCAN+rVV10", "program": "dft", "energy_above_hull_meV_per_atom": 11, "magnetic_order": "none"}, "notes_on_the_results": {"notes": ["The free electrons' plasma energy is 5.18 eV (5.3 along a, 5.7 along b and 4.5 along c). The plasmon is given for light polarised along b, where the crystal conducts best. That polarisation's ε₁ first rises through zero at 2.07 eV, but with an ε₂ of 2.1 that is too damped to count as a plasmon. With such a loss a zero counts only if its width is under a fifth of its energy, and this one's width is 0.49 eV. The lowest zero that is sharp, or has little loss, is the plasmon at 16.78 eV. By axis, the lowest plasmons are: none under 8 eV (a zero at 2.14 eV is too damped) along a, none under 8 eV (a zero at 2.07 eV is too damped) along b and 2.14 eV along c.", "Up to 8 eV, the mean ε₂ of the transitions between bands has a local peak of 7.9 at 6.0 eV. For light polarised along b, the ε₂ of the transitions between bands is already over 1 at 0.3 eV, the lowest energy that is looked at, so no onset is given. A clear window, in which it stays under 1 just above the plasmon, is looked for only where the plasmon lies under 5 eV.", "At 633 nm, by axis, ε is −1.5 + 2.5i along a, −1.1 + 2.1i along b and −1.9 + 2.3i along c. Depending on the polarisation, it reflects 40% along a, 36% along b and 46% along c, a contrast of 10 points.", "Between 0.5 and 5 eV, a small sphere of it in water absorbs with its most prominent peak at 1.79 eV, where its cross-section for each volume is 80 μm² per μm³ and ε is −3.1 + 2.1i for the polarisation that absorbs most. The sphere's plasmon needs ε₁ near −3.5 and a small ε₂.", "From 2.08 eV to 2.14 eV, ε₁ is negative for one polarisation and positive for another. But to count as hyperbolic it has to be larger in size than ε₂ in both, and no such range is 0.05 eV wide. Within that stretch it comes nearest at 2.11 eV, where ε is −0.21 + 2.5i along a, 0.30 + 2.2i along b and −0.36 + 2.1i along c."]}, "run_times": {"this_property": ["r²SCAN+rVV10 single point with independent-particle optics (10 atoms, 288 k-points, 94 empty bands, k·p interpolation between the k-points): 15 min on 16 vCPUs (AMD EPYC)."]}}